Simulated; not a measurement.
{"formula": "Ta2Ni3S8", "space_group": "Pbam", "property": "point defect", "of": {"defect": "Mo on Ta's site"}, "method": {"name": "HSE06 supercell at one k-point, with the atoms held where r²SCAN left them after a search in PBEsol, and corrected for its size", "program": "VASP 6.6.1, with our DFT code for the band gap and the permittivities, and pydefect 0.10.1 for the correction"}, "notes": ["Charges from +1 to −1 were calculated, in a supercell of 78 atoms whose images lie 10.0 Å apart. There, at one mean-value k-point, away from Γ, VASP relaxed ten defect structures with PBEsol, and then, with r²SCAN, the best at each charge that the defect held. A relaxation stops, often at its first step in the second functional, once it is predicted to gain under 4 meV more in the first or 8 meV in the second, and that gain is counted. One that runs out of steps may have up to 50 meV left. The size correction (after Kumagai and Oba) uses a static permittivity of 12.1 to 17.7 by axis.", "Only the nearest neighbours are listed, so longer bonds may be left out."], "caution": "Some of these results are doubtful; see the notes after them.", "structure": {"cell": {"a": 10.36, "b": 14.264, "c": 3.327}, "sites": [["Ni", "2a", 0, 0, 0], ["Ni", "4g", 0.1484, 0.2681, 0], ["Ta", "4h", 0.1888, 0.8742, 0.5], ["S", "4g", 0.015, 0.8455, 0], ["S", "4g", 0.2122, -0.0002, 0], ["S", "4h", 0.0788, 0.3604, 0.5], ["S", "4h", 0.2321, 0.7086, 0.5]], "relaxed_in": "r²SCAN", "starting_structure": "a measured one from the Crystallography Open Database"}, "values": {"host_band_gap_eV": 1.09, "stable_charges": [1, 0], "further_charges_may_be_stable": true, "transition_levels": [{"charges": "+1/0", "above_valence_band_eV": 0.61, "below_conduction_band_eV": 0.48}]}, "ground_state": {"method": "r²SCAN", "program": "our DFT code", "energy_above_hull_meV_per_atom": 0, "magnetic_order": "none"}, "notes_on_the_results": {"notes": ["VASP then ran HSE06 on three of the defect's structures and on the perfect cell, with the atoms held. Those are the states that were stable in r²SCAN or might become so, with any other spin that lay lowest in PBEsol but that neither of the two could hold, and the hybrid hasn't tested any other charge. The valence-band top is the perfect cell's highest level, moved by r²SCAN's step from its k-point to the true top, and the gap of 1.1 eV is HSE06's by our DFT code. These values leave out spin–orbit coupling, which hardly changes the ground state's gap.", "As the Fermi level rises through the gap, the defect's charge goes from +1 to 0. (+1/0) lies 0.61 eV above the valence-band top and 0.48 eV below the conduction-band bottom. No negative state was found to be stable in the gap (though the crossing (0/−1) lies only 0.25 eV inside the conduction band).", "Counting from the valence-band top, the study from r²SCAN's energies, in the same gap, has (+1/0) at 0.88 eV.", "At a charge of +1, it has 6 S at 2.36 to 2.43 Å and 2 Ni at 2.80 Å, where Ta had 6 S at 2.41 to 2.49 Å and 2 Ni at 2.81 Å. At a charge of 0, with one unpaired electron and 59% of the atoms' spin on one Mo, it has 6 S at 2.38 to 2.44 Å and 2 Ni at 2.85 Å, where Ta had 6 S at 2.41 to 2.49 Å and 2 Ni at 2.81 Å.", "Where Mo has a partly filled d or f shell, its levels are less sure, since its structures and spins come from semilocal functionals, and a hybrid too can misplace such a shell. At a charge of −1 the extra electrons spread widely from each of the search's usual starting structures that settled in PBEsol, whose conduction band lies too low. So four distorted starting structures were relaxed again at a k-point where that band lies 0.37 eV higher. None gave a settled structure with those electrons localised in the gap. A DX centre isn't ruled out.", "The remaining notes are on the crystal's structure and ground state.", "At its size, the gap in r²SCAN is typically 20 to 40% too narrow, by our tests, and can be under half the real one."], "on_the_method": {"known_error": "Twenty donors' levels were 0.13 eV from measured ones on average, but the eight deeper than 0.1 eV were 0.3 off and the worst 1.2."}}, "run_times": {"this_property": ["Our DFT code, HSE06 single point with band energies (26 atoms, 32 k-points, bands at 6 k-points): 5.5 min on 32 vCPUs (AMD EPYC).", "Our DFT code, HSE06 single point (26 atoms, 32 k-points): 3.2 min on 32 vCPUs (AMD EPYC).", "Our DFT code, r²SCAN single point with band energies (26 atoms, 40 k-points, bands at 4 k-points): 34 s on 4 vCPUs (AMD EPYC).", "Our DFT code, r²SCAN DFPT Γ-point phonons, permittivity and Born charges with their ground state (26 atoms, 60 k-points, 144-point k-mesh for the density and further k-points of its own for the field's response): 17 s on one H100 GPU.", "pydefect, finite-size charge corrections, 14 runs: 2 to 4 s each on 4 vCPUs (AMD EPYC), summing to 41 s.", "Its runs, timed or not, include those on the perfect crystal, and the semilocal search for the defect's structures."]}}